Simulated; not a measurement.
{"formula": "HfTiTaNb", "space_group": "P4mm", "property": "plasma frequency and Fermi velocity", "method": {"name": "r²SCAN", "program": "The DFT code and BoltzTraP2 26.3.1", "known_error": "In our tests on 28 metals, its plasma frequencies missed the measured ones by 13% in the median and were mostly too high, most of all in the magnets Fe and FeSn, at 1.7 and 2.6 times the measured."}, "notes": ["BoltzTraP2 interpolated the bands from 144 irreducible k-points. The sums over the Fermi surface are at 300 K, without spin–orbit coupling. The plasma frequency is Drude's, unscreened. All electrons are taken to have one mean free path λ, which isn't calculated. Correlations that make electrons heavier are left out.", "These are the figures of the magnetic order that is given, and can change much with that order."], "caution": "The crystal's structure or ground state is in some doubt; see the notes after the results.", "values": {"plasma_frequency_eV": 4.58, "rms_fermi_velocity_1e5_m_per_s": 3.73, "resistivity_times_mean_free_path_1e-16_ohm_m2": 9.13, "lowest_plasma_frequency_eV": 3.81, "highest_plasma_frequency_eV": 4.92, "resistivity_times_mean_free_path_along_best_axis_1e-16_ohm_m2": 7.81, "resistivity_times_mean_free_path_along_worst_axis_1e-16_ohm_m2": 13.8}, "structure": {"cell": {"a": 3.342, "c": 6.82}, "sites": [["Hf", "1a", 0, 0, 0], ["Ti", "1b", 0.5, 0.5, 0.2802], ["Ta", "1b", 0.5, 0.5, 0.7283], ["Nb", "1a", 0, 0, 0.5032]], "relaxed_in": "r²SCAN", "starting_structure": "a calculated one from the Alexandria database"}, "ground_state": {"method": "r²SCAN", "program": "dft", "energy_above_hull_meV_per_atom": 67, "magnetic_order": "antiferromagnetic"}, "notes_on_the_results": {"notes": ["The plasma frequency is 4.92 eV in the ab plane and 3.81 along c, with a root mean square of 4.58. On their own k-mesh, these sums have 1.10 states per eV and atom at the Fermi level.", "The resistivity times λ is 7.81 × 10⁻¹⁶ Ω m² in the ab plane and 13.8 along c, with a harmonic mean of 9.13.", "The remaining notes are on the crystal's structure and ground state.", "Only some starts reach its moments, and DFT often gives such a metal moments that the real one lacks, so this one's may not be real."]}, "run_times": {"this_property": ["r²SCAN single point with band energies, 3 runs (8 atoms, 1,568 k-points, spin-polarised): from 35 s (bands at 60 k-points) to 56 s (bands at 320 k-points) on 16 vCPUs (AMD EPYC), summing to 2.1 min.", "BoltzTraP2, band interpolation and Boltzmann transport, 2 runs (8 atoms): 5 s (22 bands, 60 irreducible k-points) and 5 s (24 bands, 144 irreducible k-points) on 4 vCPUs (AMD EPYC).", "Together these used 35 vCPU-minutes."]}}